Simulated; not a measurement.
{"formula": "Ba3Nb2O8", "space_group": "R-3m", "property": "vacancy", "of": {"defect": "Nb vacancy", "charge": 0}, "method": {"name": "r²SCAN supercell, relaxed in a fixed cell", "program": "dft", "known_error": "In 25 pure metals the vacancy's energy was 0.3 eV from the measured one on average and up to 1.1 eV off, and five vacancies other than O's in compounds with a gap were 0.2 to 1.1 eV too low; no alloy or metallic compound was checked, and of magnetic compounds only two oxides, whose O vacancies were 0.3 and 0.9 eV too high."}, "notes": ["It is in a supercell of 65 atoms that repeats every 10.0 Å.", "In the compound the chemical potential of Nb is at most its element's, and wherever it is lower, the vacancy costs less by as much.", "Only the neutral defect was calculated, though in a crystal with a gap a charged one may cost less.", "The remaining notes are on the crystal's structure and ground state.", "In a wide-gap oxide of Ti, V, Nb, Ta, Mo or W, the gap in r²SCAN is typically 0 to 15% below the measured edge of absorption, by our tests."], "caution": "Some of these results are doubtful; see the notes after them.", "structure": {"cell": {"a": 6.06, "c": 21.367}, "sites": [["Ba", "3a", 0, 0, 0], ["Ba", "6c", 0, 0, 0.1993], ["Nb", "6c", 0, 0, 0.4055], ["O", "6c", 0, 0, 0.3196], ["O", "18h", 0.1663, 0.8337, 0.5655]], "relaxed_in": "r²SCAN", "starting_structure": "a measured one from the Crystallography Open Database"}, "values": {"formation_energy_with_its_atom_put_in_its_element_eV": 12.78, "the_same_with_no_atom_moved_eV": 17.79, "element_as": "bcc Nb (space group Im-3m)", "change_of_net_moment_muB": 1.0}, "ground_state": {"method": "r²SCAN", "program": "dft", "energy_above_hull_meV_per_atom": 24, "magnetic_order": "none"}, "notes_on_the_results": {"notes": ["Relaxing moves the nearest atoms: 4 O by between 1.21 Å inwards and 0.89 Å outwards. That counts only the distance from the site, and the whole move is up to 1.80 Å. The distances that shorten by 0.4 Å or more, to under 3.6 Å, are 1 Nb–O from 3.72 to 1.99 Å, 2 Ba–O from 3.11 to 2.60 Å, 1 Ba–O from 3.51 to 2.60 Å, 2 Ba–O from 3.51 to 2.82 Å, 2 O–O from 3.02 to 1.35 Å, 4 Ba–O from 3.51 to 3.09 Å and 7 more, which may include new bonds. One further O atom moves by 0.6 Å.", "The crystal's gap in r²SCAN is 5.27 eV, and the vacancy leaves 10.0 electrons in it, about 0.7 eV above the valence band (from 0.4 to 1.0 eV in this cell), and 1.0 empty states in it, about 1.9 eV above the valence band. Further filled levels lie up to about 0.2 eV above the valence band.", "Many real oxides, nitrides and halides trap a hole on one or two anions beside a cation's vacancy, and a functional without exact exchange tends to spread it. So such a vacancy's empty levels may lie much deeper in the gap, and nothing here shows that it is a shallow acceptor.", "The vacancy is set against the supercell relaxed without it, which lies 0.03 eV under the undistorted crystal. A learned potential (PET-OMat) finds the crystal itself ready to distort, as DFT does, so DFT started from the undistorted crystal. There was no general search for other minima, and one may be lower. Three further starting structures for DFT had a new bond or two between the vacancy's anions. Those gave no clearly lower form. Also relaxed: the same site from a starting structure with bonded anions, 0.05 eV higher (its largest move is O's 2.10 Å, its shortest new contact is O–O at 1.35 Å and its highest filled level lies about 1.6 eV above the valence band); the same site from a starting structure with bonded anions, 0.68 eV higher (its largest move is O's 2.02 Å, its shortest new contact is O–O at 1.36 Å and its highest filled level lies about 1.5 eV above the valence band)."]}, "run_times": {"this_property": ["The learned potential PET-OMat, relaxations of a supercell with a vacancy (64 atoms, 1 defect position): 2.0 min on 16 vCPUs (AMD EPYC).", "r²SCAN relaxation in a fixed cell (64 atoms, 8 k-points, 25 steps): 9 s on one H100 GPU.", "r²SCAN relaxation in a fixed cell, 7 runs (64 atoms, 8 k-points): from 48 s (spin-polarised, 7 steps) to 4.7 min (15 steps) on 16 vCPUs, summing to 23 min.", "r²SCAN relaxation in a fixed cell (65 atoms, 8 k-points, 6 steps): 78 s on 4 vCPUs (AMD EPYC 9R45).", "r²SCAN single point, 8 runs (64 atoms, spin-polarised): from 26 s to 1.8 min (both of those: 8 k-points) on 16 vCPUs, summing to 8.5 min.", "r²SCAN single point, 5 runs: from 10 s (13 atoms, 40 k-points) to 7.9 min (64 atoms, 8 k-points, spin-polarised) on 4 vCPUs, summing to 19 min.", "r²SCAN single point (65 atoms, 18 k-points): 4 s on one H100 GPU.", "Together these used 10 vCPU-hours and 12 s of an H100.", "Its runs, timed or not, include those on the perfect crystal, but not any shared ones behind its element's energy."]}}